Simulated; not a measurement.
{"formula": "La2C2Te", "space_group": "C2/c", "property": "orbital make-up of the electronic states", "method": {"name": "r²SCAN, with Löwdin's projections of the states", "program": "our DFT code", "known_error": "In our tests on 61 crystals, our DFT code and VASP agreed within 0.05 eV on a centre and 1 point on a share nine times in ten, but another choice of orbitals often changes a share by 10 to 60% of itself, and typically moves a centre by 0.1 eV, or by 0.3 for an early metal's d and 0.7 for a metal's p."}, "notes": ["Our DFT code projects the states on free atoms' orbitals, made orthogonal by Löwdin's method, and our own script averages over energy, so counts and shares are approximate.", "A shell's centre is the mean energy of the middle 80% of its filled states, over all its element's atoms, and its marks are the means around their 10% and 90% points. Its count includes its share of the bonds, so a formally empty shell has one too.", "Energies are from the Fermi level, and states are counted down to −12 eV, or −17 for La 5d, C 2p, Te 5s and Te 5p. A shell may have gaps between its marks, so its centre is a mean and needn't be a level. Weight in a distant band can pull a mark far out, and the centre too.", "Densities of states are of both spins, and are converged to about 5%, except beside narrow peaks and in dips. Those at the Fermi level are averaged over about 0.1 eV, so beside a steep edge they take in its tail.", "The rest of the states lies in shells that aren't named, such as most elements' outer s, or in no orbital, as between the atoms. Most metals' empty p shells aren't projected on, so their neighbours' counts and shares take in part of that weight.", "The d shell of La is wide enough to take in part of the neighbours' states, so its weight in the filled states and at the Fermi level can be too high.", "The f shell of La is empty in the free atom, so its count is mixed in from other states, and its weight in the filled states and at the Fermi level depends much on the projection.", "These states are calculated without spin–orbit coupling, which would split Te 5p."], "caution": "The crystal's structure or ground state is in some doubt; see the notes after the results.", "structure": {"cell": {"a": 15.044, "b": 4.395, "c": 7.411, "beta": 101.38}, "sites": [["La", "8f", 0.1485, 0.1985, 0.142], ["C", "8f", 0.2313, 0.3683, 0.5311], ["Te", "4e", 0, 0.7083, 0.25]], "relaxed_in": "r²SCAN", "starting_structure": "a calculated one from the Alexandria database"}, "values": {"filled_shells": {"La 5d": {"electrons_per_atom": 1.9, "centre_eV": -3.11, "lower_mark_eV": -8.2, "upper_mark_eV": -0.5}, "La 4f": {"electrons_per_atom": 0.2, "centre_eV": -2.27, "lower_mark_eV": -5.6, "upper_mark_eV": -0.3}, "C 2p": {"electrons_per_atom": 3.0, "centre_eV": -4.43, "lower_mark_eV": -9.1, "upper_mark_eV": -2.0}, "Te 5s": {"electrons_per_atom": 1.6, "centre_eV": -11.36, "lower_mark_eV": -11.5, "upper_mark_eV": -11.2}, "Te 5p": {"electrons_per_atom": 4.5, "centre_eV": -2.96, "lower_mark_eV": -4.0, "upper_mark_eV": -2.0}}, "states_at_the_fermi_level_per_eV_per_atom": 0.17, "mean_states_per_eV_per_atom_in_ranges_from_the_fermi_level": {"−1.5 to 0 eV": 0.26, "−0.3 to 0 eV": 0.2, "0 to 0.3 eV": 0.42, "0 to 1.5 eV": 0.5}, "shares_at_the_fermi_level_percent": {"La 5d": 52, "C 2p": 30, "La 4f": 12, "Te 5p": 3, "the rest": 3}, "states_at_the_fermi_level_per_eV_per_atom_of_its_element": {"La 5d": 0.22, "La 4f": 0.05, "C 2p": 0.13, "Te 5s": 0.001, "Te 5p": 0.03}}, "ground_state": {"method": "r²SCAN", "program": "our DFT code", "energy_above_hull_meV_per_atom": 15, "magnetic_order": "none"}, "notes_on_the_results": {"notes": ["Within 1.5 eV of the Fermi level the density of states, per eV and atom and averaged over about 0.1 eV, is highest (1.02) at +1.45 eV. Within 1.5 eV of the Fermi level it is lowest (0.042) at the lower end of that range.", "The remaining notes are on the crystal's structure and ground state.", "The crystal lies 15 meV per atom above another structure of this formula, one from our own calculations in space group C2/m.", "The ground state's bands, in r²SCAN, touch or overlap only slightly, and that functional can close a real gap."]}, "run_times": {"this_property": ["Our DFT code, r²SCAN single point with density of states (10 atoms, 405 k-points, 2,304-point k-mesh for the density of states): 73 s on 16 vCPUs (AMD EPYC)."]}}